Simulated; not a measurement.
{"formula": "ScFeOs", "space_group": "Imma", "property": "plasma frequency and Fermi velocity", "method": {"name": "r²SCAN", "program": "The DFT code and BoltzTraP2 26.3.1", "known_error": "In our tests on 28 metals, its plasma frequencies missed the measured ones by 13% in the median and were mostly too high, most of all in the magnets Fe and FeSn, at 1.7 and 2.6 times the measured."}, "notes": ["BoltzTraP2 interpolated the bands from 343 irreducible k-points. The sums over the Fermi surface are at 300 K, without spin–orbit coupling. The plasma frequency is Drude's, unscreened. All electrons are taken to have one mean free path λ, which isn't calculated. Correlations that make electrons heavier are left out.", "These are the figures of the magnetic order that is given, and can change much with that order.", "The remaining notes are on the crystal's structure and ground state.", "r²SCAN can give a metal moments that are too large, or that the real one lacks, and can choose the wrong order."], "values": {"plasma_frequency_eV": 4.08, "rms_fermi_velocity_1e5_m_per_s": 4.69, "resistivity_times_mean_free_path_1e-16_ohm_m2": 14.6, "lowest_plasma_frequency_eV": 3.44, "highest_plasma_frequency_eV": 5.03, "resistivity_times_mean_free_path_along_best_axis_1e-16_ohm_m2": 10.4, "resistivity_times_mean_free_path_along_worst_axis_1e-16_ohm_m2": 18.8, "spin_polarisation_of_current_percent": -2}, "structure": {"cell": {"a": 5.046, "b": 5.122, "c": 7.284}, "sites": [["Sc", "4e", 0, 0.25, 0.6272], ["Fe", "4c", 0.25, 0.25, 0.25], ["Os", "4a", 0, 0, 0]], "relaxed_in": "r²SCAN", "starting_structure": "a calculated one from the Alexandria database"}, "ground_state": {"method": "r²SCAN", "program": "dft", "energy_above_hull_meV_per_atom": 0, "magnetic_order": "ferromagnetic"}, "notes_on_the_results": {"notes": ["The plasma frequency is 5.03 eV along b, 3.58 along c and 3.44 along a, with a root mean square of 4.08.", "The resistivity times λ is 10.4 × 10⁻¹⁶ Ω m² along b, 18.2 along c and 18.8 along a, with a harmonic mean of 14.6.", "The mean plasma frequency is 2.86 eV for the majority spin and 2.91 eV for the minority spin, which add in squares. In these sums the two spins have 0.19 and 0.26 states per eV and atom, with root-mean-square velocities of 5.09 and 4.39 × 10⁵ m/s. With one relaxation time, the current's spin polarisation is 2%, in favour of the minority spin."]}, "run_times": {"this_property": ["r²SCAN single point with band energies, 3 runs (6 atoms, 10×10×10 k-mesh, spin-polarised): from 9 s (bands at 125 k-points) to 27 s (bands at 320 k-points) on 16 vCPUs, summing to 45 s.", "BoltzTraP2, band interpolation and Boltzmann transport, 2 runs (6 atoms, 15 bands): 16 s (125 irreducible k-points) and 16 s (343 irreducible k-points) on 4 vCPUs (AMD EPYC).", "Together these used 14 vCPU-minutes."]}}